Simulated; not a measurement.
{"formula": "LaF3", "space_group": "P-3c1", "property": "barrier to an ion's migration", "of": {"ion": "F", "charge": -1, "mechanism": "vacancy", "path": "the easiest"}, "method": {"name": "r²SCAN in a supercell, on paths from nudged elastic bands in the learned potential PET-MAD", "program": "The DFT code, with UPET 0.3.1 and ASE 3.30 for the paths", "known_error": "For halide vacancies in seven simple salts in our tests, plain r²SCAN missed measured barriers by about 0.15 eV on average, and made the fluorides' too low."}, "notes": ["The barrier is the least energy, above the lowest form of one isolated vacancy, at which the hops that were found join into an endless path. The energy to make the vacancy, its binding to other defects, and zero-point motion are left out.", "The supercell has 72 atoms and repeats every 10.3 Å, with the crystal's lattice held. The vacancy is made by removing F⁻, against a uniform background charge, so no polaron goes with it.", "The potential's own figures come from structures that the learned potential PET-MAD relaxed and DFT didn't. The potential was trained on r²SCAN, and has no notion of charge.", "The limiting hop is that of DFT's path, and needn't be the one that sets the potential's own barrier.", "An element's sites are numbered in the order in which the structure lists them.", "The search follows a limited number of forms and hops, and can miss a lower path.", "Fixed settings of the search for hops, unless a run says otherwise: BFGS relaxes the defect's forms to 0.015 eV/Å or for 150 steps, whichever comes first. Each hop is first relaxed halfway along, in up to 5 of the roomiest ways past the atoms in between. Only hops that may bear on a barrier, and a few more, get a band, by one of those ways. Another way gets one only if its middle lies below that band's top, so a lower way can be missed. A band starts with 5 to 9 images between its ends, and has springs of 1 eV/Å² and the improved tangent. FIRE moves it to 0.3 eV/Å or for 25 steps, and then, with its top image climbing and looser limits for the others, to 0.04 eV/Å or for 80 steps. A band that passes a resting place is split there. A top image that hasn't settled is then moved on its own, by BFGS. A hop is given up if its ends relax to other places, if over 0.12 eV/Å is left on its top image, or if an atom jumps over 2.2 Å between images. In a larger cell BFGS relaxes each form and saddle to 0.01 eV/Å or for 110 steps, with a saddle kept from moving along its unstable mode, or along its band if none is found. It counts as lost there if its fastest atom's distance to one of its 4 nearest neighbours changes by over 0.3 Å. Any band still running 120 minutes into the search is stopped, and so is any relaxation at 180 minutes.", "Fixed settings of the denser bands in PET-MAD: up to 12 hops that still have no saddle, and may decide the easiest path or the barrier that was asked for, get such bands from two starts, and keep the lower. Those have 7 to 35 images between their ends, whatever number the run has set, and springs of 5 eV/Å². FIRE moves them whole for up to 250 steps, and only then do their top images climb, by BFGS. They are given up 220 minutes into the search, and in this potential the search's other two limits on time are 180 minutes longer than usual.", "Fixed settings of DFT's correction of a hop: it takes up to 10 quasi-Newton steps, which start from the potential's force constants and move no atom over 0.2 Å. They end once the next is predicted to change the energy by under 0.02 eV, or 0.06 after the last that is allowed, and that change is added. A saddle whose first forces reach 0.15 eV/Å (rms) is also tested by a step off it, if any step is left.", "The remaining notes are on the crystal's structure and ground state.", "The gap of a halide in r²SCAN is typically 25 to 35% too narrow, by our tests."], "values": {"barrier_eV": 0.11, "path_crosses_the_crystal": "in all three directions", "hops_calculated_in_DFT": [{"between": "F3 and F3", "length_Å": 2.74, "saddle_above_the_lowest_form_eV": 0.09}, {"between": "F3 and F3", "length_Å": 2.69, "saddle_above_the_lowest_form_eV": 0.11}], "energy_above_the_lowest_form_eV": {"F3": 0.0, "F2": 0.33}, "neighbours_of_the_moving_ion": {"at_the_limiting_saddle": "2 La at 2.33 Å and 7 F at 2.64 to 3.09 Å", "nearest_other_atom_there": "F at 3.10 Å", "nearest_La_there_had_they_not_moved": "2.16 Å", "nearest_La_when_it_is_on_its_lattice_site": "3 at 2.46 to 2.63 Å"}, "by_the_learned_potential_alone": {"barrier_without_size_correction_eV": 0.2, "energies_along_the_limiting_hop_without_size_correction_eV": [0.02, 0.09, 0.17, 0.19, 0.18, 0.1, 0.03], "limiting_hop_bows_by_Å": 0.0}}, "structure": {"cell": {"a": 7.184, "c": 7.35}, "sites": [["La", "6f", 0.3419, 0, 0.25], ["F", "2a", 0, 0, 0.25], ["F", "4d", "1/3", "2/3", 0.1828], ["F", "12g", 0.0562, 0.3678, 0.9187]], "relaxed_in": "r²SCAN", "starting_structure": "a measured one from the Crystallography Open Database"}, "ground_state": {"method": "r²SCAN", "program": "dft", "energy_above_hull_meV_per_atom": 0, "magnetic_order": "none"}, "notes_on_the_results": {"notes": ["As the potential relaxes it in this supercell, without DFT, the vacancy is lowest at F3. It is 0.35 eV higher at F2 and 0.44 eV higher at F1.", "The barrier isn't corrected for the strain between the defect and its periodic copies, which is often worth 0.1 eV. The potential's correction, from a cell of 288 atoms (16.1 Å), wasn't applied, since its energies shift there against each other by up to 0.14 eV, which for an anion's vacancy may come from a change of its charge in the potential, and not from strain. With the larger cell's energies, the potential's own barrier would go from 0.20 to 0.31 eV. No elastic band was run there, and its forms and saddles were only relaxed again, so one of them may have turned into another.", "On the potential's vacancy and saddle, r²SCAN found forces of 0.06 eV/Å (rms). Relaxing them in r²SCAN moved atoms by up to 0.08 Å. That took 1 step for the vacancy and 1 step for the saddle.", "Of 11 candidate hops, the potential has a finished band for 8. With no correction for the cell's size, it has the limiting hop's top at 0.19 eV. The lowest hops that this calculation left to the potential are one from F3 to F3, of 2.58 Å, with its top at 0.21 eV; one from F3 to F1, of 2.76 Å, at 0.51 eV; one from F3 to F2, of 2.70 Å, at 0.55 eV. Those with no finished band include one from F3 to F2, of 2.79 Å, whose roughly relaxed middle lies at 0.71 eV.", "Joining hops into one network in all three directions takes 0.11 eV, by a calculation that rests partly on structures which only the potential relaxed.", "In the supercell the potential has 0.19 eV for the saddle that limits its own easiest path, and on the same structures, with no atom moved, a second potential, PET-OMat, has 0.12 eV."]}, "run_times": {"this_property": ["The learned potential PET-MAD, relaxations and nudged elastic bands for a vacancy's hops, then single points of the smaller cell in PET-OMat (71 atoms, at least 8 paths, minima and saddles relaxed again with 287 atoms): 12 min on 16 vCPUs (AMD EPYC).", "The learned potential PET-MAD, finite-difference Hessian to precondition DFT's steps, 4 runs (71 atoms): 49 to 53 s each on 4 vCPUs (Intel Xeon), summing to 3.4 min.", "r²SCAN single point, 8 runs (71 atoms, 1 k-point, charged cell): 11 to 26 s each on 4 vCPUs, summing to 2.3 min.", "Together these used 3.6 vCPU-hours."]}}